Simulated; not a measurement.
{"formula": "InTiTaO6", "space_group": "P-31c", "property": "band gap", "method": {"name": "HSE06, without phonons or spin–orbit coupling, but for the values that name the coupling", "program": "dft"}, "notes": ["HSE06's band edges were sought on its k-mesh, at points where the ground state's bands lie at or near their edges, and where its own levels pointed to a narrower gap. So a place that symmetry doesn't fix is usually taken from those bands, and is only rough.", "The change that spin–orbit coupling makes to the gap is from HSE06 made self-consistent with it.", "Coordinates of k are in the reciprocal axes of the conventional cell."], "structure": {"cell": {"a": 5.138, "c": 9.156}, "sites": [["In", "2b", 0, 0, 0], ["Ti", "2c", "1/3", "2/3", 0.25], ["Ta", "2d", "2/3", "1/3", 0.25], ["O", "12i", 0.0032, 0.3544, 0.135]], "relaxed_in": "r²SCAN", "starting_structure": "a calculated one from the Alexandria database"}, "values": {"band_gap_eV": 4.22, "gap_type": "indirect", "valence_top_at": "near k = (0.17, 0.08, 0)", "conduction_bottom_at": "near k = (0.33, 0.33, 0.48)", "least_direct_gap_eV": 4.47, "least_direct_gap_at": "near k = (0.62, −0.25, 0.4)", "band_gap_with_spin_orbit_eV": 4.22, "least_direct_gap_with_spin_orbit_eV": 4.46}, "ground_state": {"method": "r²SCAN", "program": "dft", "energy_above_hull_meV_per_atom": 41, "band_gap_eV": 3.12, "band_gap_with_spin_orbit_eV": 3.12, "magnetic_order": "none"}, "notes_on_the_results": {"on_the_method": {"known_error": "In our tests on 35 oxides of early transition metals to which it gave over 4 eV, HSE06's gap was always wider than the measured one, mostly an edge of absorption, by 1.0 eV on average."}}, "run_times": {"this_property": ["HSE06 single point with band energies (18 atoms, 32 k-points, bands at 3 k-points): 19 s on 16 vCPUs (AMD EPYC).", "HSE06+SOC single point with band energies (18 atoms, 32 k-points, bands at 3 k-points): 2.7 min on 16 vCPUs (AMD EPYC).", "Together these used 48 vCPU-minutes."]}}